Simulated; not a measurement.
{"formula": "K3Mn2O8", "space_group": "R-3m", "property": "relaxed structure and formation energy", "method": {"name": "r²SCAN+U (U = 1.7 eV on Mn)", "program": "dft", "known_error": "On oxides and halides with a U in our tests, it missed measured formation enthalpies by 0.03 eV per atom and volumes by 1% on average. Its competing phases and elements may have used one too. Put on one zero, their energies agreed within 0.13 meV per atom in nine of ten, but about one magnetic run in fifty ended in another state."}, "notes": ["A learned potential took the relaxation's first steps, and DFT finished it. No distortion of lower symmetry was looked for, except any that an order of spins or orbitals brings, so the crystal may be unstable against one.", "The hull is built from a list of measured and predicted phases of these elements, in the same method. Most of those were relaxed by a learned potential and then loosely by DFT, which in a few left the potential's cell as it was.", "The energies of the metals with a U, and of O₂, F₂ and Cl₂, each have a shift that is fitted to measured formation enthalpies.", "A label such as K1 counts that element's sites, in the structure's order.", "The formation energy is relative to bcc K, Mn's fitted energy and O₂'s fitted energy.", "Our list of phases has no other structure of this formula, so none was compared.", "r²SCAN+U can choose the wrong magnetic order, or give one to a crystal that really has none."], "caution": "Some of these results are doubtful; see the notes after them.", "structure": {"cell": {"a": 5.724, "c": 21.168}, "sites": [["K", "3a", 0, 0, 0], ["K", "6c", 0, 0, 0.2036], ["Mn", "6c", 0, 0, 0.4077], ["O", "6c", 0, 0, 0.3316], ["O", "18h", 0.1536, 0.8464, 0.5663]], "relaxed_in": "r²SCAN+U (U = 1.7 eV on Mn)", "before_relaxation": {"source": "a calculated one from the Materials Project", "space_group": "R-3m", "cell": {"a": 5.708, "c": 21.182}, "sites": [["K", "3a", 0, 0, 0], ["K", "6c", 0, 0, 0.2036], ["Mn", "6c", 0, 0, 0.4077], ["O", "6c", 0, 0, 0.3313], ["O", "18h", 0.1546, 0.8454, 0.5662]]}}, "values": {"formation_energy_eV_per_atom": -1.554, "energy_above_hull_meV_per_atom": 41, "band_gap_eV": 0.0, "states_at_fermi_level_per_eV_per_atom": 0.29, "unenhanced_sommerfeld_coefficient_mJ_per_K2_per_mol_of_atoms": 0.69, "density_g_per_cm3": 2.95, "volume_Å3_per_atom": 15.4, "magnetic_order": "ferromagnetic", "kind_of_order_is_decided_in_this_method": false, "net_moment_μB_per_formula_unit": 1.0, "dimensions_of_bonding": 3, "is_polar": false, "nearest_neighbours_Å": {"Mn–O": 1.61, "K–O": 2.71}, "neighbours": {"K1": "12 O (6 at 2.77 and 6 at 3.31 Å)", "K2": "10 O (1 at 2.71, 3 at 2.82 and 6 at 2.93 Å)", "Mn": "4 O (1 at 1.61 and 3 at 1.62 Å) [MnO₄ tetrahedron]", "O1": "1 Mn at 1.61 Å and 4 K (1 at 2.71 and 3 at 3.31 Å)", "O2": "1 Mn at 1.62 Å and 4 K (1 at 2.77, 1 at 2.82 and 2 at 2.93 Å)"}, "shortest_distances_of_other_pairs_Å": {"K–Mn": 3.51, "K–K": 3.66, "Mn–Mn": 3.91}, "lowest_mixture_of_other_formulas": [{"formula": "K2Mn3O7", "space_group": "P-1", "share_of_atoms": 0.615, "formation_energy_eV_per_atom": -1.939, "structure_is_by_analogy": true}, {"formula": "KO2", "space_group": "Immm", "share_of_atoms": 0.385, "formation_energy_eV_per_atom": -1.043, "structure_is_by_analogy": true}], "energy_above_that_mixture_meV_per_atom": 41}, "notes_on_the_results": {"notes": ["The states at the Fermi level are averaged over about 0.1 eV. Its bands overlap so little that this average may be what gives it most of them, so they and the Sommerfeld coefficient are only rough.", "The magnetic order is undecided, since the lowest states are too close to rank with confidence.", "In its magnetic order, a distortion strains the crystal by up to 0.2%, which is averaged out in the structure that is given.", "Occupations of the d shells' natural orbitals, out of 1 for each spin, with U = 1.7 eV on Mn: Mn, majority 0.79, 0.54, 0.52 × 2, 0.50 and minority 0.48 × 3, 0.45, 0.40.", "The electrons with a U may settle in several states, and this is the lowest that a search found in this cell.", "It has no gap, as the valence and conduction bands overlap, by at least 0.04 eV.", "The crystal comes out as a metal with its U, which suits insulators: a U favours moments, and an order of charges or orbitals that would open a gap can be missed."]}, "run_times": {"relaxation_and_ground_state": ["r²SCAN+U single point, 2 runs (13 atoms, 50 k-points, spin-polarised): 14 to 20 s each on 4 vCPUs (AMD EPYC).", "r²SCAN+U single point, 2 runs (52 atoms, spin-polarised): 52 s (40 k-points, light settings) and 4.5 min (120 k-points) on 16 vCPUs (AMD EPYC).", "r²SCAN+U search for the lowest filling of the orbitals, 3 runs (13 atoms, spin-polarised, light settings): from 8 s to 3.1 min (both of those: 15 k-points) on 4 vCPUs (AMD EPYC), summing to 5.8 min.", "r²SCAN+U single point, 7 runs (13 atoms): from 8 s (30 k-points, spin-polarised, light settings) to 53 s (48 k-points, spin-polarised) on 4 vCPUs (AMD EPYC), summing to 2.2 min.", "r²SCAN+U single point, 25 runs (spin-polarised, light settings): from 6 s (13 atoms, 144 k-points) to 35 s (52 atoms, 36 k-points) on 16 vCPUs (AMD EPYC), summing to 5.8 min.", "r²SCAN+U relaxation, 6 runs (spin-polarised): from 23 s (13 atoms, 200 k-points, 5 steps) to 61 s (26 atoms, 240 k-points, 2 steps) on 16 vCPUs (AMD EPYC), summing to 3.2 min.", "r²SCAN+U single point with band energies, 3 runs (13 atoms, 480 k-points, spin-polarised): from 19 s (bands at 46 k-points) to 42 s (bands at 300 k-points) on 16 vCPUs (AMD EPYC), summing to 85 s.", "Together these used 4.8 vCPU-hours."]}}